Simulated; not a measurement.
{"formula": "Zn3(HPO4)(SeO3)2·H2O", "space_group": "P-1", "property": "electric field gradients and quadrupole couplings", "method": {"name": "r²SCAN", "program": "dft", "known_error": "In our tests on 74 crystals, 83 quadrupole couplings of various elements lay typically 10% from the measured ones, and within 25% four times in five, though small ones can be far off."}, "notes": ["The gradients are for atoms at rest. Vzz is the tensor's principal value of largest size. A coupling is the size of eQVzz/h, for the isotope's tabulated quadrupole moment Q (Stone, IAEA, INDC(NDS)-0833, 2021). A site's number counts its element's sites in the structure's order.", "Our tests had no ²H. Where water or a CH₃, NH₃ or NH₄ group turns, a measured coupling is an average, and can be far smaller.", "The remaining notes are on the crystal's structure and ground state.", "The gap in r²SCAN is typically 20 to 30% too narrow, by our tests."], "caution": "Some of these results are doubtful; see the notes after them.", "structure": {"cell": {"a": 7.856, "b": 8.049, "c": 8.827, "alpha": 66.28, "beta": 68.69, "gamma": 69.78}, "sites": [["Zn", "1a", 0, 0, 0], ["Zn", "1h", 0.5, 0.5, 0.5], ["Zn", "2i", 0.0296, 0.6649, 0.805], ["Zn", "2i", 0.1719, 0.3056, 0.5836], ["H", "2i", 0.1267, 0.9652, 0.3011], ["H", "2i", 0.1857, 0.0534, 0.4008], ["H", "2i", 0.414, 0.8911, 1.0254], ["P", "2i", 0.3165, 0.2451, 0.8868], ["Se", "2i", 0.214, 0.5683, 0.2175], ["Se", "2i", 0.3406, 0.8431, 0.6905], ["O", "2i", 0.0454, 0.44, 0.3299], ["O", "2i", 0.0604, 0.7769, 0.2354], ["O", "2i", 0.1442, 0.0793, 0.2995], ["O", "2i", 0.1452, 0.8217, 0.865], ["O", "2i", 0.1587, 0.3943, 0.9537], ["O", "2i", 0.264, 0.0571, 0.9588], ["O", "2i", 0.2729, 0.0568, 0.5511], ["O", "2i", 0.2959, 0.7026, 0.6145], ["O", "2i", 0.3098, 0.4908, 0.3855], ["O", "2i", 0.3632, 0.3063, 0.6898], ["O", "2i", 0.4927, 0.2319, 0.9386]], "relaxed_in": "r²SCAN", "starting_structure": "a measured one from the Crystallography Open Database"}, "values": {"sites": {"Zn1": {"Vzz_1e21_V_per_m2": -5.4, "asymmetry": 0.55, "Vzz_axis": "towards a neighbouring O", "isotope": "67Zn", "quadrupole_coupling_size_MHz": 15.9, "highest_NQR_line_MHz": 4.54}, "Zn2": {"Vzz_1e21_V_per_m2": -3.53, "asymmetry": 0.99, "isotope": "67Zn", "quadrupole_coupling_size_MHz": 10.4, "highest_NQR_line_MHz": 2.76}, "Zn3": {"Vzz_1e21_V_per_m2": -1.8, "asymmetry": 0.99, "isotope": "67Zn", "quadrupole_coupling_size_MHz": 5.32, "highest_NQR_line_MHz": 1.41}, "Zn4": {"Vzz_1e21_V_per_m2": -4.42, "asymmetry": 0.83, "Vzz_axis": "at 59° to its shortest bond (to O)", "isotope": "67Zn", "quadrupole_coupling_size_MHz": 13.0, "highest_NQR_line_MHz": 3.54}, "H1": {"Vzz_1e21_V_per_m2": 4.0, "asymmetry": 0.11, "isotope": "2H", "quadrupole_coupling_size_MHz": 0.276, "highest_NQR_line_MHz": 0.215}, "H2": {"Vzz_1e21_V_per_m2": 3.29, "asymmetry": 0.15, "isotope": "2H", "quadrupole_coupling_size_MHz": 0.227, "highest_NQR_line_MHz": 0.179}, "H3": {"Vzz_1e21_V_per_m2": 2.25, "asymmetry": 0.16, "isotope": "2H", "quadrupole_coupling_size_MHz": 0.156, "highest_NQR_line_MHz": 0.123}, "P": {"Vzz_1e21_V_per_m2": 2.03, "asymmetry": 0.58}, "Se1": {"Vzz_1e21_V_per_m2": -35.7, "asymmetry": 0.06}, "Se2": {"Vzz_1e21_V_per_m2": -35.4, "asymmetry": 0.14}, "O1": {"Vzz_1e21_V_per_m2": 12.9, "asymmetry": 0.34, "isotope": "17O", "quadrupole_coupling_size_MHz": 8.02, "highest_NQR_line_MHz": 2.35}, "O2": {"Vzz_1e21_V_per_m2": 13.1, "asymmetry": 0.27, "isotope": "17O", "quadrupole_coupling_size_MHz": 8.12, "highest_NQR_line_MHz": 2.4}, "O3": {"Vzz_1e21_V_per_m2": -14.7, "asymmetry": 0.67, "isotope": "17O", "quadrupole_coupling_size_MHz": 9.08, "highest_NQR_line_MHz": 2.54}, "O4": {"Vzz_1e21_V_per_m2": 13.5, "asymmetry": 0.48, "isotope": "17O", "quadrupole_coupling_size_MHz": 8.37, "highest_NQR_line_MHz": 2.41}, "O5": {"Vzz_1e21_V_per_m2": 8.3, "asymmetry": 0.6, "isotope": "17O", "quadrupole_coupling_size_MHz": 5.14, "highest_NQR_line_MHz": 1.45}, "O6": {"Vzz_1e21_V_per_m2": 8.49, "asymmetry": 0.81, "isotope": "17O", "quadrupole_coupling_size_MHz": 5.26, "highest_NQR_line_MHz": 1.44}, "O7": {"Vzz_1e21_V_per_m2": 14.1, "asymmetry": 0.4, "isotope": "17O", "quadrupole_coupling_size_MHz": 8.75, "highest_NQR_line_MHz": 2.55}, "O8": {"Vzz_1e21_V_per_m2": 14.3, "asymmetry": 0.39, "isotope": "17O", "quadrupole_coupling_size_MHz": 8.82, "highest_NQR_line_MHz": 2.57}, "O9": {"Vzz_1e21_V_per_m2": 14.2, "asymmetry": 0.39, "isotope": "17O", "quadrupole_coupling_size_MHz": 8.77, "highest_NQR_line_MHz": 2.56}, "O10": {"Vzz_1e21_V_per_m2": 8.57, "asymmetry": 0.82, "isotope": "17O", "quadrupole_coupling_size_MHz": 5.31, "highest_NQR_line_MHz": 1.45}, "O11": {"Vzz_1e21_V_per_m2": 11.9, "asymmetry": 0.72, "isotope": "17O", "quadrupole_coupling_size_MHz": 7.35, "highest_NQR_line_MHz": 2.04}}}, "ground_state": {"method": "r²SCAN", "program": "dft", "energy_above_hull_meV_per_atom": 0, "magnetic_order": "none"}, "notes_on_the_results": {"notes": ["Where the asymmetry is near 1, Vzz's sign and axis say little."]}, "run_times": {"this_property": ["r²SCAN single point with electric field gradients (40 atoms, 100 k-points): 35 s on 16 vCPUs (AMD EPYC)."]}}